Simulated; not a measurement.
{"formula": "Li3Al(BO3)2", "space_group": "P-1", "property": "lattice thermal conductivity", "of": {"temperature_K": 600}, "method": {"name": "the phonons' Boltzmann equation with three-phonon, four-phonon and isotope scattering, and wave-like tunnelling between branches, on forces from r²SCAN", "program": "The DFT code, phono3py 4.13 and FourPhonon 1.3, with our own scripts for the force constants", "known_error": "In our test of r²SCAN near 300 K on 7 crystals with such strongly damped phonons, it was typically a factor of 1.4 from the measured value, and mostly too low."}, "notes": ["The conductivity is a mean over directions, for the perfect lattice as it is at 0 K, whether or not that survives to this temperature.", "The force constants were fitted to the forces in 142 randomly displaced supercells, with Born charges found by perturbation theory with r²SCAN.", "The strongest bonds set the cubic forces' share, which says little of a loosely held atom.", "The carriers' medians are weighted by the heat that each mode carries, and that of the free path needn't be the product of the other two. These medians follow whichever modes still carry the heat, so more scattering can raise them.", "The carriers' speed along a direction is only its part that way, and the figures that name no direction are of the mean.", "Branches are counted from the lowest at each wavevector.", "The phonons' mesh has 245 wavevectors, and a listed mode's share of the heat is that of all its equivalent wavevectors together. The modes nearest Γ also stand for the longer waves that the mesh misses, so their shares, and those of the lowest frequencies, depend on the mesh. The four-phonon rates are sampled at random, so the lifetime and share of a mode that is scattered mostly that way can be far off.", "Tunnelling between branches is in the conductivity, and is left out of the shares of the heat and of the medians.", "An element's sites are numbered in the order in which the structure lists them.", "Wavevectors q are in the reciprocal axes of the conventional cell.", "The remaining notes are on the crystal's structure and ground state.", "The gap in r²SCAN is typically 20 to 30% too narrow, by our tests."], "caution": "Some of these results are doubtful; see the notes after them.", "structure": {"cell": {"a": 4.871, "b": 6.159, "c": 7.879, "alpha": 74.61, "beta": 89.29, "gamma": 89.49}, "sites": [["Li", "2i", 0.1682, 0.2626, 0.3892], ["Li", "2i", 0.1765, 0.9687, 0.7385], ["Li", "2i", 0.3192, 0.1037, 0.0716], ["Al", "2i", 0.3508, 0.4471, 0.7278], ["B", "2i", 0.1642, 0.6732, 0.0901], ["B", "2i", 0.3414, 0.8215, 0.4301], ["O", "2i", 0.1208, 0.3377, 0.8978], ["O", "2i", 0.2085, 0.9904, 0.3192], ["O", "2i", 0.2266, 0.7059, 0.592], ["O", "2i", 0.2924, 0.8366, 0.9681], ["O", "2i", 0.3103, 0.5139, 0.2167], ["O", "2i", 0.3882, 0.2419, 0.6045]], "relaxed_in": "r²SCAN", "starting_structure": "a measured one from the Crystallography Open Database"}, "values": {"conductivity_W_per_m_K": 3.0, "conductivity_by_axis_W_per_m_K": {"a": 3.8, "b": 2.1, "c": 2.5}, "principal_conductivities_W_per_m_K": [1.6, 3.5, 3.9], "isotopically_pure_conductivity_W_per_m_K": 3.0, "conductivity_in_100_nm_grains_W_per_m_K": 2.7, "conductivity_by_axis_within_one_100_nm_grain_W_per_m_K": {"a": 3.4, "b": 1.9, "c": 2.2}, "frequency_below_which_heat_is_carried_in_100_nm_grains_cm-1": {"50%": 87, "90%": 432}, "percent_of_heat_by_the_lowest_three_branches_in_100_nm_grains": 71, "lattice_thermal_diffusivity_mm2_per_s": 0.82, "isochoric_heat_capacity_MJ_per_m3_K": 3.67, "heat_carriers": {"median_free_path_nm": 13, "median_speed_km_per_s": 3.8, "median_lifetime_ps": 2.5, "percent_of_heat_capacity_that_carries_half_the_heat": 0.48}, "heat_carriers_along_the_best_direction": {"median_speed_km_per_s": 3.3, "median_lifetime_ps": 2.3, "percent_of_heat_capacity_that_carries_half_the_heat": 0.32}, "heat_carriers_along_the_worst_direction": {"median_speed_km_per_s": 2.2, "median_lifetime_ps": 2.8, "percent_of_heat_capacity_that_carries_half_the_heat": 0.23}, "frequency_below_which_heat_is_carried_cm-1": {"50%": 76, "90%": 393}, "percent_of_heat_by_frequency_cm-1": {"0 to 100": 65, "100 to 200": 18, "200 to 300": 5, "300 to 400": 2, "400 to 500": 3, "500 to 600": 2, "over 600": 4}, "percent_of_heat_by_branch": {"1": 25, "2": 37, "3": 14, "4": 2, "5": 2, "6": 1, "7 to 72": 20}, "modes_that_carry_the_most_heat": [{"branch": 2, "at": "q = (0, 1/7, 0)", "equivalent_wavevectors": 2, "frequency_cm-1": 39, "speed_km_per_s": 5.0, "lifetime_ps": 18, "percent_of_heat": 5.3}, {"branch": 2, "at": "q = (1/7, 0, 0)", "equivalent_wavevectors": 2, "frequency_cm-1": 52, "speed_km_per_s": 5.3, "lifetime_ps": 7.8, "percent_of_heat": 3.4}, {"branch": 1, "at": "q = (0, 0, 1/5)", "equivalent_wavevectors": 2, "frequency_cm-1": 34, "speed_km_per_s": 3.8, "lifetime_ps": 16, "percent_of_heat": 3.1}, {"branch": 1, "at": "q = (1/7, 0, 0)", "equivalent_wavevectors": 2, "frequency_cm-1": 39, "speed_km_per_s": 3.9, "lifetime_ps": 9.1, "percent_of_heat": 2.2}, {"branch": 2, "at": "q = (0, 0, 1/5)", "equivalent_wavevectors": 2, "frequency_cm-1": 44, "speed_km_per_s": 5.1, "lifetime_ps": 6.5, "percent_of_heat": 2.2}, {"branch": 2, "at": "q = (1/7, −1/7, 0)", "equivalent_wavevectors": 2, "frequency_cm-1": 69, "speed_km_per_s": 5.3, "lifetime_ps": 6.1, "percent_of_heat": 2.1}, {"branch": 2, "at": "q = (1/7, 0, −1/5)", "equivalent_wavevectors": 2, "frequency_cm-1": 69, "speed_km_per_s": 5.0, "lifetime_ps": 6.6, "percent_of_heat": 2.0}, {"branch": 2, "at": "q = (1/7, 0, 1/5)", "equivalent_wavevectors": 2, "frequency_cm-1": 66, "speed_km_per_s": 4.9, "lifetime_ps": 6.5, "percent_of_heat": 1.9}], "heat_capacity_weighted_anharmonic_linewidth_percent_of_frequency": 6.3, "that_linewidth_without_four_phonon_scattering_percent": 3.5, "cubic_forces_at_classical_thermal_displacements_percent_of_harmonic": 20, "four_phonon_percent_of_heat_carrying_phonons_scattering": 21, "tunnelling_percent_of_conductivity": 33}, "ground_state": {"method": "r²SCAN", "program": "dft", "energy_above_hull_meV_per_atom": 16, "magnetic_order": "none"}, "notes_on_the_results": {"notes": ["The direction of the lowest principal value lies 31° from b.", "The conductivity would be 23% higher without four-phonon scattering, and unchanged in the relaxation-time approximation.", "Our own correction for the longest sound waves, which phono3py's mesh samples poorly, gives 12% of the conductivity.", "The grains' walls are taken to scatter every phonon. The conductivity in grains includes 1.00 W/(m K) of tunnelling, which was calculated again with the walls' scattering added to the modes' widths. The values by axis within one grain include tunnelling.", "Tunnelling isn't calculated again for the mean values without four-phonon scattering and with one isotope of each element, but is held at 1.00 W/(m K).", "By the fitted force constants, the lowest optical mode at Γ is 115 cm⁻¹, with 64% of its kinetic energy on O (22% on O3 and 16% on O1) and 21% on Al; and the lowest mode of the waves that double the cell, at q = (0, 0, 1/2), is 75 cm⁻¹, moving the atoms mostly along b, with 55% of its kinetic energy on O (15% on O3 and 14% on O6), 23% on Al, 12% on Li and 11% on B. A mode can be low because its atoms are heavy, so these shares needn't show which atom is held most loosely.", "At 600 K its phonons are strongly damped. Heat then also shifts their frequencies, which is left out, and can change the value by a third or more.", "A separate calculation of its harmonic spectrum, by frozen waves, found no imaginary mode at its own wavevectors.", "The remaining notes are on the crystal's structure and ground state.", "Learned potentials relaxed some other structures of this formula and put them higher, and DFT didn't calculate them, so one may still be lower."]}, "run_times": {"this_property": ["Drawing of randomly displaced supercells: 5 s on 4 vCPUs (AMD EPYC).", "r²SCAN single point, 134 runs: from 5 s (72 atoms, 2×2×2 k-mesh) to 18 s (120 atoms, 2×2×2 k-mesh) on 16 vCPUs, summing to 20 min.", "r²SCAN single point, 12 runs (72 atoms, 4 k-points): 10 to 13 s each on 4 vCPUs (AMD EPYC), summing to 2.3 min.", "r²SCAN DFPT permittivity and Born charges with their ground state (24 atoms, 48 k-points, further k-points of its own for the field's response): 15 s on 16 vCPUs (AMD EPYC).", "phono3py and FourPhonon, phonon Boltzmann transport with three-phonon scattering and randomly sampled four-phonon processes, after a fit of force constants to given forces (24 atoms, 245 three-phonon q-points): 32 min on 16 vCPUs (Intel Xeon).", "Together these used 14 vCPU-hours."]}}